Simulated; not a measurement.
{"series": "Rh(C2H4)Cl2*, on the clean faces of conductors", "what_changes": "the face", "about": "These values are gathered from the members' own records, and the series may have further members that aren't given here. A pair of members is compared in the methods that have both. The methods disagree on it if two put it in opposite orders, each by more than any stated margin, and it's otherwise too close to tell if one is within that margin. Signs are counted likewise. A percentage is null where the mean size is within the margin. Agreement between methods doesn't show that they're right.", "quantities": [{"quantity": "the energy of Rh(solid) + 2 CH4(g) + 2 HCl(g) → Rh(C2H4)Cl2* + 3 H2(g), in eV", "methods_and_checks": ["Plane-wave PAW DFT. rev-vdW-DF2 made the structures and vibrations, from starts that learned potentials proposed, and r²SCAN+rVV10, optB88-vdW and RPBE are single points on those structures. optB88-vdW is close kin to rev-vdW-DF2, so their agreement shows little, and RPBE has no dispersion, so it binds large fragments too weakly. A star marks what is adsorbed. Each fragment is alone in its cell on a clean face, where a film that grows is crowded and rough. Energies are electronic, with no zero-point energy unless they say so. Against 9 binding energies of H, O and small molecules on Ru, Rh and Ir, derived from measurements, the mean absolute error was 0.33 eV (29% of the mean size) in rev-vdW-DF2, 0.49 (43%) in r²SCAN+rVV10, 0.33 (29%) in optB88-vdW and 0.29 (25%) in RPBE. In rev-vdW-DF2, all of them were too strong. RPBE's error is mostly that of NH₃ and two alkanes, which it binds too weakly or not at all. In rev-vdW-DF2, 7 differences between them of over 0.2 eV (0.61 on average) were 25% off, and 100% had the right sign. So rev-vdW-DF2 missed our pass mark (0.2 eV and 25%, with differences under 50% off and 85% right in sign). Trends between faces are barely tested. No measured case had a halogen, a precursor or a large ligand, or was on Mo or a compound. In all 26 whole reactions that were checked against tabulated enthalpies (of metal halides, carbonyls and RuO₄), all four methods put the way from the gaseous precursor to the film too far uphill, by a mean 1.6 to 1.9 eV a molecule (47% to 57% of the mean size). Their spread doesn't show this error, and how it's shared among the steps is unknown."], "members": [{"member": "Rh(111)", "rev-vdW-DF2": -0.13, "r²SCAN+rVV10": -0.38, "optB88-vdW": -0.28, "RPBE": 1.41}, {"member": "RhAl(110)", "note": "In DFT 1 of its 5 starts didn't stay whole, and the lowest of those became Rh(C2H4)Cl* + Cl*, so this minimum may be a high and short-lived one, whose energy is no guide to how strongly the face binds it.", "rev-vdW-DF2": 0.01, "r²SCAN+rVV10": -0.13, "optB88-vdW": -0.14, "RPBE": 1.38}], "agreement": {"margin": 0.05, "all methods but RPBE": {"on_each_member's_sign": {"agree": 1, "disagree": 0, "too_close_to_tell": 1}, "on_each_pair's_order": {"agree": 1, "disagree": 0}}, "all methods": {"on_each_member's_sign": {"agree": 0, "disagree": 2}, "on_each_pair's_order": {"agree": 0, "disagree": 0, "too_close_to_tell": 1}}, "r²SCAN+rVV10 against rev-vdW-DF2": {"on_each_member's_sign": {"agree": 1, "disagree": 0, "too_close_to_tell": 1}, "on_each_pair's_order": {"agree": 1, "disagree": 0}, "mean_difference": -0.195, "mean_absolute_difference_as_percent_of_the_mean_size": 278.6, "mean_absolute_difference_in_changes_between_members_as_percent_of_their_mean_size": 78.6}, "optB88-vdW against rev-vdW-DF2": {"on_each_member's_sign": {"agree": 1, "disagree": 0, "too_close_to_tell": 1}, "on_each_pair's_order": {"agree": 1, "disagree": 0}, "mean_difference": -0.15, "mean_absolute_difference_as_percent_of_the_mean_size": 214.3, "mean_absolute_difference_in_changes_between_members_as_percent_of_their_mean_size": 0.0}, "RPBE against rev-vdW-DF2": {"on_each_member's_sign": {"agree": 0, "disagree": 1, "too_close_to_tell": 1}, "on_each_pair's_order": {"agree": 0, "disagree": 0, "too_close_to_tell": 1}, "mean_difference": 1.46, "mean_absolute_difference_as_percent_of_the_mean_size": 2078.6, "mean_absolute_difference_in_changes_between_members_as_percent_of_their_mean_size": 121.4}}}]}